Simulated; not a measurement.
{"formula": "ZrAuSn2", "space_group": "P4/nmm", "property": "optical response and colour of a metal", "method": {"name": "r²SCAN", "program": "dft", "known_error": "In our tests on 21 metals, its reflectance near 633 nm missed the measured one by 4 percentage points in the median, but by 19 to 28 in copper, TiN and AuAl₂, and in an earlier test by 38 in VN."}, "notes": ["The spectrum is that of independent particles, without local fields or spin–orbit coupling. The free electrons' damping isn't calculated, but taken as 0.1 eV. The transitions between bands are smeared by 0.1 eV, and their lifetimes, which would smooth peaks and dips, are left out.", "A reflectance is a flat surface's at normal incidence, and the colour is that of its mirror reflection in daylight. They and ε are means over polarisations. The film is free-standing and has that mean ε, and the sunlight is AM1.5G. The sphere is far smaller than the wavelength, and a value for a range is a mean over photon energy.", "r²SCAN puts the filled d bands of Au too high, so any transitions from them begin too low, in a true metal by some tenths of an eV.", "The lowest plasmon is taken as the first energy at which ε₁ rises through zero with an ε₂ under 2, or under 5 if that zero is sharp. The strongest peak of energy loss can lie far higher. Over 8 eV ε₁ often grazes zero, so the plasmon can be many eV wide, and another zero could have counted. Its energy hasn't been tested against measurement.", "The remaining notes are on the crystal's structure and ground state.", "r²SCAN puts grey tin, the reference for Sn, about 0.1 eV per atom too far below white tin, the metal (against the real difference in Mehl et al., arXiv:2010.07168). So a metal's formation energy can be about 0.1 eV too high for each Sn atom, as our fit to measured intermetallics also finds, with a wide scatter. That changes its energy above the hull only where elemental Sn is a competing phase."], "values": {"unscreened_plasma_energy_of_free_electrons_eV": 4.21, "least_unscreened_plasma_energy_over_polarisations_eV": 3.64, "polarisation_of_plasmon_and_onset": "across c", "lowest_plasmon_eV": 14.19, "interband_onset_eV": null, "reflectance_percent": {"450 nm": 57, "550 nm": 60, "633 nm": 61, "650 nm": 60}, "permittivity_at_633_nm": {"ε1": 1.2, "ε2": 33}, "interband_ε2": {"0.5 eV": 53, "0.75 eV": 47, "1 eV": 41, "1.25 eV": 30, "1.5 eV": 30, "2 eV": 32, "3 eV": 18, "5 eV": 9.0}, "colour_CIELAB": {"L*": 82, "a*": -1, "b*": 3, "C*": 3}, "sunlight_absorbed_by_an_opaque_piece_percent": 39, "daylight_through_a_10_nm_film_percent": 15, "width_of_hyperbolic_range_eV": 0.0, "absorption_of_a_small_sphere_in_water_um2_per_um3": {"400 to 700 nm": 12, "700 to 1350 nm": 4.2}, "mean_interband_ε2_from_800_to_2500_nm": 39}, "structure": {"origin_choice": 2, "cell": {"a": 4.225, "c": 9.636}, "sites": [["Zr", "2c", 0.25, 0.25, 0.2593], ["Au", "2a", 0.75, 0.25, 0], ["Sn", "2b", 0.75, 0.25, 0.5], ["Sn", "2c", 0.25, 0.25, 0.8023]], "relaxed_in": "r²SCAN", "starting_structure": "a calculated one from the Open Quantum Materials Database"}, "ground_state": {"method": "r²SCAN", "program": "dft", "energy_above_hull_meV_per_atom": 59, "magnetic_order": "none"}, "notes_on_the_results": {"notes": ["The free electrons' plasma energy is 4.21 eV (4.5 across c and 3.6 along c). The plasmon is given for light polarised across c, where the crystal conducts best. That polarisation's ε₁ first rises through zero at 1.22 eV, but with an ε₂ of 31 that is too damped to count as a plasmon. The lowest zero that is sharp, or has little loss, is the plasmon at 14.19 eV.", "For light polarised across c, the ε₂ of the transitions between bands is already over 1 at 0.3 eV, the lowest energy that is looked at, so no onset is given. A clear window, in which it stays under 1 just above the plasmon, is looked for only where the plasmon lies under 5 eV.", "At 633 nm, by axis, ε is 2.1 + 35i across c and −0.47 + 27i along c. Depending on the polarisation, it reflects 61% across c and 59% along c, a contrast of 3 points by the unrounded values.", "The absorption of a small sphere of it in water has no strong, clear peak between 0.5 and 5 eV, but rises to 58 μm² per μm³ by 5 eV. The sphere's plasmon needs ε₁ near −3.5 and a small ε₂.", "From 0.56 eV to 1.02 eV, ε₁ is negative for one polarisation and positive for another, and that is the widest of several such stretches. But to count as hyperbolic it has to be larger in size than ε₂ in both, and no such range is 0.05 eV wide. Within that stretch it comes nearest at 0.70 eV, where ε is −11 + 54i across c and 10 + 50i along c."]}, "run_times": {"this_property": ["r²SCAN single point with independent-particle optics (8 atoms, 384 k-points, 192-point k-mesh for the optics, 120 bands, k·p interpolation between the k-points): 61 s on 4 vCPUs (AMD EPYC)."]}}